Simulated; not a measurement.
{"formula": "Hf3Sn", "space_group": "P6_3/mmc", "property": "relaxed structure and formation energy", "method": {"name": "r²SCAN", "program": "dft", "known_error": "On alloys and other crystals with few anions or none in our tests, it missed measured formation enthalpies by 0.05 eV per atom and volumes by 1.5% on average. Its competing phases and elements may have used any of our builds. Put on one zero, their energies agreed within 0.13 meV per atom in nine of ten, but about one magnetic run in fifty ended in another state."}, "notes": ["A learned potential took the relaxation's first steps, and DFT finished it. No distortion of lower symmetry was looked for, except any that an order of spins or orbitals brings, so the crystal may be unstable against one.", "The values with spin–orbit coupling rest on a further run, with no atom moved. All the others leave it out.", "The hull is built from a list of measured and predicted phases of these elements, in the same method. Most of those were relaxed by a learned potential and then loosely by DFT, which in a few left the potential's cell as it was.", "In our tests the cohesive energies of 22 transition metals missed by 0.4 eV per atom on average, and a compound carries its elements' errors in proportion.", "The states at the Fermi level are averaged over about 0.1 eV.", "The formation energy is relative to hcp Hf and grey Sn.", "The relaxed crystal is itself among the listed phases, one from the Materials Project.", "r²SCAN puts grey tin, the reference for Sn, about 0.1 eV per atom too far below white tin, the metal (against the real difference in Mehl et al., arXiv:2010.07168). So a metal's formation energy can be about 0.1 eV too high for each Sn atom, as our fit to measured intermetallics also finds, with a wide scatter. That changes its energy above the hull only where elemental Sn is a competing phase."], "structure": {"cell": {"a": 6.248, "c": 5.079}, "sites": [["Hf", "6h", 0.8334, 0.6668, 0.25], ["Sn", "2c", "1/3", "2/3", 0.25]], "relaxed_in": "r²SCAN", "before_relaxation": {"source": "a calculated one from the Alexandria database", "space_group": "P6_3/mmc", "cell": {"a": 6.27, "c": 5.098}, "sites": [["Hf", "6h", 0.8341, 0.6682, 0.25], ["Sn", "2c", "1/3", "2/3", 0.25]]}}, "values": {"formation_energy_eV_per_atom": -0.253, "energy_above_hull_meV_per_atom": 36, "cohesive_energy_eV_per_atom": 5.84, "band_gap_eV": 0.0, "states_at_fermi_level_per_eV_per_atom": 0.68, "unenhanced_sommerfeld_coefficient_mJ_per_K2_per_mol_of_atoms": 1.6, "density_g_per_cm3": 12.65, "volume_Å3_per_atom": 21.46, "magnetic_order": "none", "formation_energy_with_spin_orbit_eV_per_atom": -0.253, "band_gap_with_spin_orbit_eV": 0.0, "states_at_fermi_level_with_spin_orbit_per_eV_per_atom": 0.69, "dimensions_of_bonding": 3, "is_polar": false, "nearest_neighbours_Å": {"Hf–Hf": 3.11, "Hf–Sn": 3.12}, "neighbours": {"Hf": "8 Hf (4 at 3.11 and 4 at 3.12 Å) and 4 Sn at 3.12 Å [anticuboctahedron]", "Sn": "12 Hf at 3.12 Å [anticuboctahedron]"}, "lowest_mixture_of_other_formulas": [{"formula": "Hf5Sn3", "space_group": "P6_3/mcm", "share_of_atoms": 0.667, "formation_energy_eV_per_atom": -0.433, "structure_is_from": "the Materials Project"}, {"formula": "Hf", "share_of_atoms": 0.333}], "energy_above_that_mixture_meV_per_atom": 36}, "notes_on_the_results": {"notes": ["Another structure of this formula, one from the Materials Project in space group I4/mmm, lies 22 meV per atom below the crystal. That structure has a formation energy of −0.274 eV per atom and 21.8 Å³ per atom, and is listed with 4 atoms in its primitive cell. On its own mesh of k-points, that structure's gap is zero in r²SCAN.", "No lower state came from starting with parallel spins."]}, "run_times": {"relaxation_and_ground_state": ["The learned potential PET-MAD, first guess at the structure, which DFT may not use (8 atoms): 16 s on 4 vCPUs (Intel Xeon).", "r²SCAN single point, 5 runs (8 atoms): from 14 s (252 k-points, light settings) to 30 s (640 k-points) on 4 vCPUs (Intel Xeon), summing to 1.9 min.", "r²SCAN relaxation (8 atoms, 288 k-points, 4 steps): 32 s on 4 vCPUs (Intel Xeon).", "r²SCAN single point with band energies (8 atoms, 392 k-points, bands at 136 k-points): 56 s on 4 vCPUs (Intel Xeon).", "r²SCAN single point with density of states (8 atoms, 150 k-points, 1,200-point k-mesh for the density of states): 36 s on 4 vCPUs (Intel Xeon).", "r²SCAN+SOC single point with density of states (8 atoms, 150 k-points, 1,200-point k-mesh for the density of states): 34 s on 16 vCPUs (Intel Xeon).", "Together these used 26 vCPU-minutes."]}}